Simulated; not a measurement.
{"formula": "Li2MoOF5", "space_group": "Cm", "property": "magnetic ordering temperature, exchange couplings and magnons", "method": {"name": "r²SCAN+U (U = 2.7 eV on Mo) fit to collinear orders' energies, with a classical Monte Carlo", "program": "The DFT code and UppASD 6.0.2", "known_error": "On oxides and fluorides with a U it was mostly too low, and came within a quarter of the measured ordering temperature for 7 of 9 in our first test but only 1 of 11 in a second, where it gave 0.1 to 2 times the measured one, and it was far too high for a ferromagnetic iodide."}, "notes": ["These values belong to the calculated collinear order, which may well not be the real one, and another order would have others.", "The couplings are from the energies of collinear orders, with the relaxed crystal held. 20 runs were made, in cells of up to 36 atoms. The k-meshes have 24 to 60 points.", "The model leaves out anisotropy, which can hold a collinear order against a small gain.", "The Curie–Weiss temperature is much rougher than an ordering temperature, and can have the wrong sign where couplings compete.", "A coupling's neighbours are the number of such pairs that an atom of its first site has, on average.", "With the same couplings, quantum spins S would have mean-field and Curie–Weiss temperatures (S + 1)/S times as large as these classical ones.", "With a U the couplings and magnons may still be too strong. Classical spins order too low, which can hide that in the temperature.", "The remaining notes are on the crystal's structure and ground state.", "The gap in r²SCAN+U may be too narrow, but a U on Mo or W can also open a gap in a crystal that is really a metal.", "r²SCAN+U can choose the wrong magnetic order, or give one to a crystal that really has none.", "A U can give moments to a compound with one d electron that really has none, as it does the metal SrVO₃, and VO₂, whose ions really pair."], "caution": "Some of these results are doubtful; see the notes after them.", "values": {"curie_temperature_K": null, "mean_field_temperature_K": null, "curie_weiss_temperature_K": 1.9, "model_keeps_the_order": false, "magnon_bandwidth_meV": null, "mean_spins_with_what_they_induce_μB": {"Mo": 1.0}, "chief_couplings": [{"pair": "Mo–Mo", "distance_Å": 4.52, "neighbours": 2, "J_meV": 0.3}, {"pair": "Mo–Mo", "distance_Å": 4.89, "neighbours": 2, "J_meV": -0.01}, {"pair": "Mo–Mo", "distance_Å": 4.94, "neighbours": 4, "J_meV": -0.02}, {"pair": "Mo–Mo", "distance_Å": 6.66, "neighbours": 4, "J_meV": 0.0}, {"pair": "Mo–Mo", "distance_Å": 6.7, "neighbours": 8, "J_meV": 0.0}]}, "structure": {"cell": {"a": 4.891, "b": 8.585, "c": 4.523, "beta": 90.1}, "sites": [["Li", "4b", 0, 0.1653, 0], ["Mo", "2a", 0.4862, 0, 0.5045], ["O", "2a", 0.2079, 0, 0.7239], ["F", "2a", 0.8247, 0, 0.2364], ["F", "4b", 0.1843, 0.3376, 0.7274], ["F", "4b", 0.3534, 0.1602, 0.2234]], "relaxed_in": "r²SCAN+U (U = 2.7 eV on Mo)", "starting_structure": "a guess, made by putting other elements into another crystal's structure, and relaxing or resizing it with learned potentials"}, "ground_state": {"method": "r²SCAN+U", "program": "dft", "energy_above_hull_meV_per_atom": 0, "magnetic_order": "ferromagnetic", "kind_of_order_is_decided_in_this_method": false}, "notes_on_the_results": {"notes": ["They are fitted to E = −Σ J e·e over pairs of unit vectors, so a positive J favours parallel spins. There are 7 couplings, out to 6.7 Å, which take in those of longer bonds. The fit misses the energies by 0.00 meV per spin, where those energies span 0.67 meV per spin. One of the orders lies 0.08 meV per spin below the calculated order.", "All of one atom's couplings add up to: Mo +0.50 meV.", "Cooled in UppASD, the model ends in another collinear order, 0.08 meV per spin below this order. That gain is 24.1% of the cooled state's energy. In that state the Mo–Mo pairs at 4.94 Å that are parallel in this order have a mean cosine of −1.00, and the Mo–Mo pairs at 6.70 Å that are parallel in this order have a mean cosine of −1.00.", "In a classical Monte Carlo (UppASD) the cooled state orders at 0.91 K, against 2.6 K in mean field. Since that state isn't the collinear order that was calculated, neither of its temperatures is given as a value. In one direction its order has next to no stiffness, since its layers or chains are hardly coupled or since couplings cancel, and a lone layer or chain of such spins never quite orders. So the Monte Carlo's figure is only an estimate: the temperature at which the order spreads across the finite sample that was simulated, or across one of its layers. Whether and where the real crystal orders would depend on its anisotropy and on quantum fluctuations, which are left out.", "The remaining notes are on the crystal's structure and ground state.", "The magnetic order is undecided, since the lowest states are too close to rank with confidence.", "The gap depends on the order: in r²SCAN+U and on the same k-points, another state, with opposed spins and no net moment, has a gap that is 0.07 eV wider."]}, "run_times": {"this_property": ["r²SCAN+U single point, 6 runs (18 atoms, spin-polarised): from 12 s (48 k-points) to 17 s (45 k-points) on 4 vCPUs (AMD EPYC), summing to 87 s.", "r²SCAN+U single point, 14 runs (spin-polarised): from 7 s (18 atoms, 48 k-points) to 69 s (36 atoms, 36 k-points) on 16 vCPUs, summing to 4.3 min.", "UppASD, classical Heisenberg Monte Carlo temperature scan with the model's ground state (1 spin and 10 couplings per cell, supercells of some thousands of spins): 52 s on 16 vCPUs (AMD EPYC).", "Together these used 88 vCPU-minutes."]}}